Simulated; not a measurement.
{"material": "amorphous SiZnO₃ on GaN", "family": "amorphous insulators on GaN and silicon carbide", "design": {"channel": "GaN", "host": "Zn", "guest": "Si", "share": 0.5, "nitrogen": 0}, "what": "one periodic stack of amorphous SiZnO₃ and GaN(0001), with two interfaces", "formula": "Ga120Zn26H18N120O87Si26", "method": "Quenched from the melt with the learned potential PET-MAD, and partly relaxed in r²SCAN with the channel's inner planes held. The barriers use this stack's line-up, HSE06 edges for the channel, and dielectric-dependent PBE0 edges for the vibrating glass. The channel is two mirrored halves, whose backs are capped with hydrogen and face each other across a gap.", "check_against_measurements": {"summary": "Barriers for holes were compared with 18 photoemission values from three groups, mostly of simple oxides on GaN. A change of insulator within one group's values was 0.63 eV off, against 1.03 eV for predicting no change, but among the metal oxides alone it was hardly better than predicting no change. Barriers for electrons failed the same check (1.6 eV off, no better than no change), and oxynitrides, the interface's own dipole and the other properties are unchecked.", "properties": {"barrier for holes": {"bar": "missed, with an error in a change of 0.63 eV, where 0.5 was allowed and predicting no change gives 1.03", "least_change_taken_as_resolved": "0.65 eV"}}, "failed": {"barrier for electrons": "an error in a change of 1.63 eV, against a bar of 0.50 and 1.60 for predicting no change"}}, "known_limit": "Against 12 measured cases on GaN and SiC, ten of this method's conduction edges were within about 0.8 eV, as often high as low. MgO's was about 3 eV too low, and that of an oxide of Al and Ti 1.5 eV too high. So a change in the barrier for electrons between insulators was no better than predicting none.", "caveats": ["By our own rule, a cell is partly crystallised if its cations' strongest Bragg peak is over half a perfect crystal's. Glassy ones have 0.15 to 0.4 of it, and some lie between.", "The hybrid's gaps of these glasses can miss those of real films by about 2 eV either way. Silica's is 9.9 eV against a measured 8.9 (Afanas'ev and Stesmans, 2000), and MgO's barriers on GaN are 2.3 eV for holes and 0.1 for electrons, against a measured 1.2 and 2.8 (Supardan and colleagues, 2019)."], "against_photoemission": "This very pair wasn't compared. In the check's SiO₂ on GaN, the barrier for holes is within 0.1 eV of the median of 2 series of measurements (whose values span 1.2 eV). In the check's ZnO on GaN, the barrier for holes is 0.71 eV below one group's measured value. This design may miss by another amount.", "quench_ps": 13.8, "partly_crystallised": false, "strongest_bragg_peak_of_the_cations": 0.209, "barriers_ev": {"electrons": 1.383, "holes": 1.869}, "r2scan_gap_at_one_k_point_ev": 1.962, "largest_force_left_ev_angstrom": 0.087, "structure_from_learned_potential": {"lattice_angstrom": [[9.567, 5.524, 0.0], [-9.567, 5.524, 0.0], [0.0, 0.0, 48.677]], "sites_fractional": [["Ga", 0.9992, 0.4953, 0.5783], ["Ga", 0.1631, 0.8284, 0.5778], ["Ga", 0.9991, 0.9983, 0.5743], ["Ga", 0.1705, 0.3329, 0.5748], ["Ga", 0.3348, 0.6736, 0.5766], ["Ga", 0.3336, 0.1639, 0.5749], ["Ga", 0.4987, 0.4967, 0.575], ["Ga", 0.6645, 0.8256, 0.576], ["Ga", 0.5053, 0.9987, 0.5742], ["Ga", 0.6672, 0.3294, 0.5748], ["Ga", 0.8327, 0.6597, 0.5752], ["Ga", 0.8357, 0.1616, 0.5739], ["N", 0.163, 0.6634, 0.5638], ["N", 0.3328, 0.9946, 0.5643], ["N", 0.1654, 0.1643, 0.5621], ["N", 0.335, 0.5049, 0.5635], ["N", 0.5028, 0.8314, 0.562], ["N", 0.5002, 0.3306, 0.562], ["N", 0.6662, 0.6605, 0.5626], ["N", 0.83, 0.9925, 0.5622], ["N", 0.6704, 0.1649, 0.5621], ["N", 0.8361, 0.4953, 0.5627], ["N", 0.9993, 0.831, 0.5633], ["N", 0.0027, 0.3316, 0.5635], ["Ga", 0.1657, 0.6661, 0.5236], ["Ga", 0.3326, 0.9987, 0.5233], ["Ga", 0.1664, 0.1665, 0.5224], ["Ga", 0.334, 0.5015, 0.5231], ["Ga", 0.5004, 0.8326, 0.5226], ["Ga", 0.5003, 0.3333, 0.5225], ["Ga", 0.6667, 0.6659, 0.5228], ["Ga", 0.8324, 0.9984, 0.5224], ["Ga", 0.6671, 0.1667, 0.5224], ["Ga", 0.8343, 0.4995, 0.523], ["Ga", 0.0001, 0.8328, 0.5231], ["Ga", 0.0006, 0.3342, 0.5231], ["N", 0.0, 0.5, 0.5099], ["N", 0.1667, 0.8333, 0.5099], ["N", 0.0, 0.0, 0.5099], ["N", 0.1667, 0.3333, 0.5099], ["N", 0.3333, 0.6667, 0.5099], ["N", 0.3333, 0.1667, 0.5099], ["N", 0.5, 0.5, 0.5099], ["N", 0.6667, 0.8333, 0.5099], ["N", 0.5, 0.0, 0.5099], ["N", 0.6667, 0.3333, 0.5099], ["N", 0.8333, 0.6667, 0.5099], ["N", 0.8333, 0.1667, 0.5099], ["Ga", 0.0, 0.5, 0.4697], ["Ga", 0.1667, 0.8333, 0.4697], ["Ga", 0.0, 0.0, 0.4697], ["Ga", 0.1667, 0.3333, 0.4697], ["Ga", 0.3333, 0.6667, 0.4697], ["Ga", 0.3333, 0.1667, 0.4697], ["Ga", 0.5, 0.5, 0.4697], ["Ga", 0.6667, 0.8333, 0.4697], ["Ga", 0.5, 0.0, 0.4697], ["Ga", 0.6667, 0.3333, 0.4697], ["Ga", 0.8333, 0.6667, 0.4697], ["Ga", 0.8333, 0.1667, 0.4697], ["N", 0.1667, 0.6667, 0.4565], ["N", 0.3333, 1.0, 0.4565], ["N", 0.1667, 0.1667, 0.4565], ["N", 0.3333, 0.5, 0.4565], ["N", 0.5, 0.8333, 0.4565], ["N", 0.5, 0.3333, 0.4565], ["N", 0.6667, 0.6667, 0.4565], ["N", 0.8333, 1.0, 0.4565], ["N", 0.6667, 0.1667, 0.4565], ["N", 0.8333, 0.5, 0.4565], ["N", 0.0, 0.8333, 0.4565], ["N", 1.0, 0.3333, 0.4565], ["Ga", 0.1667, 0.6667, 0.4163], ["Ga", 0.3333, 1.0, 0.4163], ["Ga", 0.1667, 0.1667, 0.4163], ["Ga", 0.3333, 0.5, 0.4163], ["Ga", 0.5, 0.8333, 0.4163], ["Ga", 0.5, 0.3333, 0.4163], ["Ga", 0.6667, 0.6667, 0.4163], ["Ga", 0.8333, 1.0, 0.4163], ["Ga", 0.6667, 0.1667, 0.4163], ["Ga", 0.8333, 0.5, 0.4163], ["Ga", 0.0, 0.8333, 0.4163], ["Ga", 1.0, 0.3333, 0.4163], ["N", 0.0, 0.5, 0.4032], ["N", 0.1667, 0.8333, 0.4032], ["N", 0.0, 0.0, 0.4032], ["N", 0.1667, 0.3333, 0.4032], ["N", 0.3333, 0.6667, 0.4032], ["N", 0.3333, 0.1667, 0.4032], ["N", 0.5, 0.5, 0.4032], ["N", 0.6667, 0.8333, 0.4032], ["N", 0.5, 0.0, 0.4032], ["N", 0.6667, 0.3333, 0.4032], ["N", 0.8333, 0.6667, 0.4032], ["N", 0.8333, 0.1667, 0.4032], ["Ga", 0.0, 0.5, 0.363], ["Ga", 0.1667, 0.8333, 0.363], ["Ga", 0.0, 0.0, 0.363], ["Ga", 0.1667, 0.3333, 0.363], ["Ga", 0.3333, 0.6667, 0.363], ["Ga", 0.3333, 0.1667, 0.363], ["Ga", 0.5, 0.5, 0.363], ["Ga", 0.6667, 0.8333, 0.363], ["Ga", 0.5, 0.0, 0.363], ["Ga", 0.6667, 0.3333, 0.363], ["Ga", 0.8333, 0.6667, 0.363], ["Ga", 0.8333, 0.1667, 0.363], ["N", 0.1667, 0.6667, 0.3498], ["N", 0.3333, 1.0, 0.3498], ["N", 0.1667, 0.1667, 0.3498], ["N", 0.3333, 0.5, 0.3498], ["N", 0.5, 0.8333, 0.3498], ["N", 0.5, 0.3333, 0.3498], ["N", 0.6667, 0.6667, 0.3498], ["N", 0.8333, 1.0, 0.3498], ["N", 0.6667, 0.1667, 0.3498], ["N", 0.8333, 0.5, 0.3498], ["N", 0.0, 0.8333, 0.3498], ["N", 1.0, 0.3333, 0.3498], ["H", 0.3333, 1.0, 0.3289], ["H", 0.1667, 0.1667, 0.3289], ["H", 0.3333, 0.5, 0.3289], ["H", 0.5, 0.8333, 0.3289], ["H", 0.6667, 0.6667, 0.3289], ["H", 0.6667, 0.1667, 0.3289], ["H", 0.8333, 0.5, 0.3289], ["H", 0.0, 0.8333, 0.3289], ["H", 1.0, 0.3333, 0.3289], ["Ga", 0.9918, 0.4977, 0.9974], ["Ga", 0.1645, 0.8384, 0.0004], ["Ga", 0.9961, 0.0017, 0.0033], ["Ga", 0.1713, 0.3391, 0.9981], ["Ga", 0.331, 0.6683, 0.0001], ["Ga", 0.3369, 0.166, 0.9981], ["Ga", 0.4996, 0.5018, 0.9993], ["Ga", 0.6646, 0.8323, 0.0006], ["Ga", 0.5005, 0.0018, 0.9997], ["Ga", 0.6682, 0.3491, 0.0044], ["Ga", 0.8311, 0.6626, 0.9982], ["Ga", 0.8325, 0.1694, 0.9998], ["N", 0.1612, 0.6674, 0.0113], ["N", 0.3339, 0.0014, 0.0134], ["N", 0.1693, 0.1688, 0.0113], ["N", 0.334, 0.5027, 0.0139], ["N", 0.4997, 0.8356, 0.0129], ["N", 0.4919, 0.3333, 0.014], ["N", 0.6673, 0.6669, 0.0125], ["N", 0.8294, 0.0015, 0.0146], ["N", 0.6674, 0.1746, 0.0125], ["N", 0.842, 0.5086, 0.016], ["N", 0.995, 0.8331, 0.0139], ["N", 0.0021, 0.3358, 0.0115], ["Ga", 0.1651, 0.6661, 0.0522], ["Ga", 0.3335, 0.0005, 0.0531], ["Ga", 0.1684, 0.1682, 0.0526], ["Ga", 0.3337, 0.5002, 0.0531], ["Ga", 0.4998, 0.8333, 0.0531], ["Ga", 0.4977, 0.3333, 0.0537], ["Ga", 0.6673, 0.6662, 0.0528], ["Ga", 0.8324, 0.0, 0.054], ["Ga", 0.667, 0.1672, 0.053], ["Ga", 0.8361, 0.5025, 0.0545], ["Ga", 0.9987, 0.832, 0.0534], ["Ga", 0.0009, 0.3345, 0.0522], ["N", 0.0, 0.5, 0.0665], ["N", 0.1667, 0.8333, 0.0665], ["N", 0.0, 0.0, 0.0665], ["N", 0.1667, 0.3333, 0.0665], ["N", 0.3333, 0.6667, 0.0665], ["N", 0.3333, 0.1667, 0.0665], ["N", 0.5, 0.5, 0.0665], ["N", 0.6667, 0.8333, 0.0665], ["N", 0.5, 0.0, 0.0665], ["N", 0.6667, 0.3333, 0.0665], ["N", 0.8333, 0.6667, 0.0665], ["N", 0.8333, 0.1667, 0.0665], ["Ga", 0.0, 0.5, 0.1067], ["Ga", 0.1667, 0.8333, 0.1067], ["Ga", 0.0, 0.0, 0.1067], ["Ga", 0.1667, 0.3333, 0.1067], ["Ga", 0.3333, 0.6667, 0.1067], ["Ga", 0.3333, 0.1667, 0.1067], ["Ga", 0.5, 0.5, 0.1067], ["Ga", 0.6667, 0.8333, 0.1067], ["Ga", 0.5, 0.0, 0.1067], ["Ga", 0.6667, 0.3333, 0.1067], ["Ga", 0.8333, 0.6667, 0.1067], ["Ga", 0.8333, 0.1667, 0.1067], ["N", 0.1667, 0.6667, 0.1199], ["N", 0.3333, 1.0, 0.1199], ["N", 0.1667, 0.1667, 0.1199], ["N", 0.3333, 0.5, 0.1199], ["N", 0.5, 0.8333, 0.1199], ["N", 0.5, 0.3333, 0.1199], ["N", 0.6667, 0.6667, 0.1199], ["N", 0.8333, 1.0, 0.1199], ["N", 0.6667, 0.1667, 0.1199], ["N", 0.8333, 0.5, 0.1199], ["N", 0.0, 0.8333, 0.1199], ["N", 1.0, 0.3333, 0.1199], ["Ga", 0.1667, 0.6667, 0.1601], ["Ga", 0.3333, 1.0, 0.1601], ["Ga", 0.1667, 0.1667, 0.1601], ["Ga", 0.3333, 0.5, 0.1601], ["Ga", 0.5, 0.8333, 0.1601], ["Ga", 0.5, 0.3333, 0.1601], ["Ga", 0.6667, 0.6667, 0.1601], ["Ga", 0.8333, 1.0, 0.1601], ["Ga", 0.6667, 0.1667, 0.1601], ["Ga", 0.8333, 0.5, 0.1601], ["Ga", 0.0, 0.8333, 0.1601], ["Ga", 1.0, 0.3333, 0.1601], ["N", 0.0, 0.5, 0.1732], ["N", 0.1667, 0.8333, 0.1732], ["N", 0.0, 0.0, 0.1732], ["N", 0.1667, 0.3333, 0.1732], ["N", 0.3333, 0.6667, 0.1732], ["N", 0.3333, 0.1667, 0.1732], ["N", 0.5, 0.5, 0.1732], ["N", 0.6667, 0.8333, 0.1732], ["N", 0.5, 0.0, 0.1732], ["N", 0.6667, 0.3333, 0.1732], ["N", 0.8333, 0.6667, 0.1732], ["N", 0.8333, 0.1667, 0.1732], ["Ga", 0.0, 0.5, 0.2134], ["Ga", 0.1667, 0.8333, 0.2134], ["Ga", 0.0, 0.0, 0.2134], ["Ga", 0.1667, 0.3333, 0.2134], ["Ga", 0.3333, 0.6667, 0.2134], ["Ga", 0.3333, 0.1667, 0.2134], ["Ga", 0.5, 0.5, 0.2134], ["Ga", 0.6667, 0.8333, 0.2134], ["Ga", 0.5, 0.0, 0.2134], ["Ga", 0.6667, 0.3333, 0.2134], ["Ga", 0.8333, 0.6667, 0.2134], ["Ga", 0.8333, 0.1667, 0.2134], ["N", 0.1667, 0.6667, 0.2266], ["N", 0.3333, 1.0, 0.2266], ["N", 0.1667, 0.1667, 0.2266], ["N", 0.3333, 0.5, 0.2266], ["N", 0.5, 0.8333, 0.2266], ["N", 0.5, 0.3333, 0.2266], ["N", 0.6667, 0.6667, 0.2266], ["N", 0.8333, 1.0, 0.2266], ["N", 0.6667, 0.1667, 0.2266], ["N", 0.8333, 0.5, 0.2266], ["N", 0.0, 0.8333, 0.2266], ["N", 1.0, 0.3333, 0.2266], ["H", 0.3333, 1.0, 0.2475], ["H", 0.1667, 0.1667, 0.2475], ["H", 0.3333, 0.5, 0.2475], ["H", 0.5, 0.8333, 0.2475], ["H", 0.6667, 0.6667, 0.2475], ["H", 0.6667, 0.1667, 0.2475], ["H", 0.8333, 0.5, 0.2475], ["H", 0.0, 0.8333, 0.2475], ["H", 1.0, 0.3333, 0.2475], ["O", 0.6971, 0.2049, 0.8032], ["O", 0.118, 0.9488, 0.6583], ["O", 0.8466, 0.0696, 0.7173], ["O", 0.6459, 0.8202, 0.7309], ["Si", 0.2712, 0.3039, 0.873], ["O", 0.3976, 0.3361, 0.7223], ["Zn", 0.73, 0.3355, 0.683], ["O", 0.918, 0.4617, 0.9618], ["O", 0.7577, 0.5152, 0.9244], ["O", 0.8258, 0.6379, 0.6128], ["O", 0.2144, 0.3678, 0.9612], ["O", 0.9915, 0.88, 0.752], ["Si", 0.4853, 0.8477, 0.8569], ["Si", 0.712, 0.8225, 0.8268], ["O", 0.8109, 0.4499, 0.8249], ["Zn", 0.9361, 0.5702, 0.641], ["O", 0.6464, 0.7811, 0.6126], ["Si", 0.783, 0.3744, 0.7952], ["O", 0.9724, 0.995, 0.9634], ["O", 0.3383, 0.7323, 0.6122], ["O", 0.7915, 0.8447, 0.8566], ["O", 0.3858, 0.1768, 0.96], ["O", 0.4937, 0.0062, 0.9623], ["Zn", 0.132, 0.9402, 0.7224], ["Si", 0.7682, 0.4305, 0.9499], ["O", 0.3978, 0.7296, 0.7538], ["O", 0.4415, 0.1041, 0.9147], ["Si", 0.3377, 0.5208, 0.951], ["O", 0.5312, 0.5772, 0.7565], ["O", 0.5314, 0.1995, 0.6934], ["Si", 0.228, 0.2627, 0.7234], ["Zn", 0.7555, 0.9647, 0.8823], ["O", 0.7072, 0.0429, 0.7638], ["O", 0.1783, 0.3642, 0.7089], ["Zn", 0.1532, 0.1304, 0.6674], ["Si", 0.8204, 0.9903, 0.9519], ["O", 0.2043, 0.3434, 0.613], ["O", 0.6177, 0.6408, 0.9038], ["O", 0.5862, 0.8588, 0.8306], ["O", 0.8336, 0.9872, 0.919], ["O", 0.3196, 0.1804, 0.6117], ["O", 0.129, 0.5643, 0.8219], ["O", 0.9391, 0.4078, 0.784], ["O", 0.4862, 0.1589, 0.7469], ["O", 0.4235, 0.4483, 0.8757], ["Si", 0.4357, 0.8666, 0.6309], ["Zn", 0.1222, 0.4347, 0.6367], ["O", 0.3172, 0.9495, 0.7154], ["O", 0.5441, 0.9996, 0.6115], ["Zn", 0.8701, 0.1521, 0.6842], ["O", 0.1614, 0.1157, 0.7066], ["O", 0.1218, 0.8194, 0.6152], ["O", 0.9241, 0.3805, 0.8678], ["O", 0.8738, 0.6925, 0.6637], ["Si", 0.2231, 0.2737, 0.7858], ["Zn", 0.8576, 0.7248, 0.7337], ["Si", 0.5005, 0.1359, 0.9465], ["O", 0.4781, 0.4593, 0.6135], ["O", 0.0027, 0.4799, 0.6163], ["O", 0.1784, 0.3915, 0.7919], ["O", 0.6611, 0.3268, 0.8716], ["Zn", 0.592, 0.1244, 0.7711], ["Zn", 0.6876, 0.1771, 0.6293], ["O", 0.3524, 0.9311, 0.6471], ["O", 0.7976, 0.9468, 0.6516], ["Zn", 0.0212, 0.0945, 0.9051], ["Si", 0.7229, 0.6165, 0.6784], ["Si", 0.8149, 0.4313, 0.8579], ["Si", 0.0157, 0.8763, 0.9502], ["Si", 0.4964, 0.6793, 0.7389], ["O", 0.9289, 0.138, 0.8728], ["O", 0.2887, 0.2035, 0.8521], ["O", 0.6921, 0.8424, 0.9625], ["Si", 0.699, 0.9869, 0.7324], ["O", 0.0352, 0.7338, 0.7141], ["O", 0.5247, 0.8383, 0.6536], ["O", 0.3213, 0.6472, 0.9631], ["O", 0.8479, 0.5832, 0.8693], ["O", 0.9704, 0.2763, 0.8247], ["Si", 0.0558, 0.6357, 0.6928], ["O", 0.2158, 0.2223, 0.9027], ["O", 0.0766, 0.8467, 0.8335], ["O", 0.6634, 0.6681, 0.8167], ["O", 0.1631, 0.3596, 0.8638], ["O", 0.8304, 0.1298, 0.9632], ["O", 0.3548, 0.8594, 0.8476], ["Si", 0.4784, 0.0829, 0.7175], ["Si", 0.4602, 0.5907, 0.8933], ["Si", 0.3334, 0.3206, 0.6247], ["O", 0.6654, 0.3194, 0.6122], ["O", 0.8741, 0.7318, 0.9591], ["O", 0.1243, 0.7118, 0.6628], ["Si", 0.6461, 0.8054, 0.6451], ["O", 0.1723, 0.2241, 0.7543], ["O", 0.4898, 0.5369, 0.9615], ["Zn", 0.6775, 0.6407, 0.9426], ["O", 0.7184, 0.6049, 0.7109], ["O", 0.5775, 0.012, 0.7176], ["O", 0.6425, 0.4511, 0.667], ["O", 0.6872, 0.4669, 0.9742], ["Zn", 0.1721, 0.0412, 0.8343], ["O", 0.1797, 0.611, 0.7073], ["O", 0.3283, 0.3011, 0.6575], ["O", 0.5924, 0.9846, 0.876], ["O", 0.9743, 0.9963, 0.6128], ["O", 0.0673, 0.9423, 0.9195], ["O", 0.925, 0.4899, 0.6826], ["O", 0.6331, 0.6806, 0.664], ["Zn", 0.6665, 0.4994, 0.8907], ["Zn", 0.175, 0.7418, 0.8338], ["Zn", 0.9062, 0.7575, 0.8533], ["O", 0.8242, 0.9451, 0.8057], ["Zn", 0.5211, 0.3681, 0.7548], ["O", 0.0165, 0.1835, 0.6542], ["Si", 0.186, 0.862, 0.6464], ["O", 0.1511, 0.8884, 0.9647], ["O", 0.6626, 0.2616, 0.9451], ["O", 0.3912, 0.3441, 0.7886], ["Si", 0.9962, 0.2888, 0.8585], ["Zn", 0.522, 0.5395, 0.7953], ["O", 0.8432, 0.1443, 0.612], ["O", 0.771, 0.2139, 0.6635], ["Zn", 0.3087, 0.7857, 0.7299], ["O", 0.1322, 0.1234, 0.8016], ["Si", 0.0623, 0.4235, 0.8052], ["Si", 0.9094, 0.074, 0.6316], ["Zn", 0.2653, 0.1002, 0.9239], ["Zn", 0.6534, 0.4747, 0.6266], ["Zn", 0.7967, 0.1021, 0.8015], ["Si", 0.2605, 0.5234, 0.6962], ["O", 0.454, 0.7072, 0.8741], ["O", 0.6972, 0.4101, 0.7734], ["O", 0.3472, 0.5393, 0.9177], ["O", 0.4158, 0.6078, 0.7093], ["Zn", 0.9776, 0.968, 0.7826], ["Zn", 0.936, 0.8242, 0.6331], ["Zn", 0.5666, 0.1401, 0.8846], ["Zn", 0.4609, 0.3271, 0.6861], ["O", 0.2523, 0.5209, 0.6639]]}, "structure_after_r2scan": {"lattice_angstrom": [[9.567, 5.524, 0.0], [-9.567, 5.524, 0.0], [0.0, 0.0, 48.677]], "sites_fractional": [["Ga", 1.0, 0.4949, 0.5788], ["Ga", 0.1636, 0.829, 0.5781], ["Ga", 0.9994, 0.9989, 0.5748], ["Ga", 0.1711, 0.3331, 0.5753], ["Ga", 0.3348, 0.6743, 0.577], ["Ga", 0.3342, 0.1643, 0.5753], ["Ga", 0.4987, 0.497, 0.5754], ["Ga", 0.6648, 0.8259, 0.5762], ["Ga", 0.5056, 0.999, 0.5745], ["Ga", 0.6677, 0.3303, 0.5753], ["Ga", 0.8334, 0.6598, 0.5757], ["Ga", 0.8359, 0.162, 0.5742], ["N", 0.1632, 0.6638, 0.564], ["N", 0.3333, 0.9952, 0.5644], ["N", 0.166, 0.1644, 0.5624], ["N", 0.3351, 0.5054, 0.5638], ["N", 0.5033, 0.8318, 0.5622], ["N", 0.5007, 0.3313, 0.5622], ["N", 0.6666, 0.6608, 0.5629], ["N", 0.8304, 0.993, 0.5624], ["N", 0.6708, 0.1656, 0.5623], ["N", 0.837, 0.4957, 0.5629], ["N", 0.9996, 0.8317, 0.5636], ["N", 0.0033, 0.3315, 0.5636], ["Ga", 0.1657, 0.666, 0.5238], ["Ga", 0.3326, 0.9988, 0.5235], ["Ga", 0.1664, 0.1665, 0.5226], ["Ga", 0.3339, 0.5017, 0.5232], ["Ga", 0.5005, 0.8326, 0.5227], ["Ga", 0.5004, 0.3334, 0.5227], ["Ga", 0.6668, 0.6659, 0.523], ["Ga", 0.8324, 0.9985, 0.5226], ["Ga", 0.6672, 0.167, 0.5225], ["Ga", 0.8345, 0.4995, 0.5232], ["Ga", 0.0001, 0.8329, 0.5233], ["Ga", 0.0008, 0.3343, 0.5232], ["N", 0.0, 0.5, 0.5099], ["N", 0.1667, 0.8333, 0.5099], ["N", 0.0, 0.0, 0.5099], ["N", 0.1667, 0.3333, 0.5099], ["N", 0.3333, 0.6667, 0.5099], ["N", 0.3333, 0.1667, 0.5099], ["N", 0.5, 0.5, 0.5099], ["N", 0.6667, 0.8333, 0.5099], ["N", 0.5, 0.0, 0.5099], ["N", 0.6667, 0.3333, 0.5099], ["N", 0.8333, 0.6667, 0.5099], ["N", 0.8333, 0.1667, 0.5099], ["Ga", 0.0, 0.5, 0.4697], ["Ga", 0.1667, 0.8333, 0.4697], ["Ga", 0.0, 0.0, 0.4697], ["Ga", 0.1667, 0.3333, 0.4697], ["Ga", 0.3333, 0.6667, 0.4697], ["Ga", 0.3333, 0.1667, 0.4697], ["Ga", 0.5, 0.5, 0.4697], ["Ga", 0.6667, 0.8333, 0.4697], ["Ga", 0.5, 0.0, 0.4697], ["Ga", 0.6667, 0.3333, 0.4697], ["Ga", 0.8333, 0.6667, 0.4697], ["Ga", 0.8333, 0.1667, 0.4697], ["N", 0.1667, 0.6667, 0.4565], ["N", 0.3333, 1.0, 0.4565], ["N", 0.1667, 0.1667, 0.4565], ["N", 0.3333, 0.5, 0.4565], ["N", 0.5, 0.8333, 0.4565], ["N", 0.5, 0.3333, 0.4565], ["N", 0.6667, 0.6667, 0.4565], ["N", 0.8333, 1.0, 0.4565], ["N", 0.6667, 0.1667, 0.4565], ["N", 0.8333, 0.5, 0.4565], ["N", 0.0, 0.8333, 0.4565], ["N", 1.0, 0.3333, 0.4565], ["Ga", 0.1667, 0.6667, 0.4163], ["Ga", 0.3333, 1.0, 0.4163], ["Ga", 0.1667, 0.1667, 0.4163], ["Ga", 0.3333, 0.5, 0.4163], ["Ga", 0.5, 0.8333, 0.4163], ["Ga", 0.5, 0.3333, 0.4163], ["Ga", 0.6667, 0.6667, 0.4163], ["Ga", 0.8333, 1.0, 0.4163], ["Ga", 0.6667, 0.1667, 0.4163], ["Ga", 0.8333, 0.5, 0.4163], ["Ga", 0.0, 0.8333, 0.4163], ["Ga", 1.0, 0.3333, 0.4163], ["N", 0.0, 0.5, 0.4032], ["N", 0.1667, 0.8333, 0.4032], ["N", 0.0, 0.0, 0.4032], ["N", 0.1667, 0.3333, 0.4032], ["N", 0.3333, 0.6667, 0.4032], ["N", 0.3333, 0.1667, 0.4032], ["N", 0.5, 0.5, 0.4032], ["N", 0.6667, 0.8333, 0.4032], ["N", 0.5, 0.0, 0.4032], ["N", 0.6667, 0.3333, 0.4032], ["N", 0.8333, 0.6667, 0.4032], ["N", 0.8333, 0.1667, 0.4032], ["Ga", 0.0, 0.5, 0.363], ["Ga", 0.1667, 0.8333, 0.363], ["Ga", 0.0, 0.0, 0.363], ["Ga", 0.1667, 0.3333, 0.363], ["Ga", 0.3333, 0.6667, 0.363], ["Ga", 0.3333, 0.1667, 0.363], ["Ga", 0.5, 0.5, 0.363], ["Ga", 0.6667, 0.8333, 0.363], ["Ga", 0.5, 0.0, 0.363], ["Ga", 0.6667, 0.3333, 0.363], ["Ga", 0.8333, 0.6667, 0.363], ["Ga", 0.8333, 0.1667, 0.363], ["N", 0.1667, 0.6667, 0.3498], ["N", 0.3333, 1.0, 0.3498], ["N", 0.1667, 0.1667, 0.3498], ["N", 0.3333, 0.5, 0.3498], ["N", 0.5, 0.8333, 0.3498], ["N", 0.5, 0.3333, 0.3498], ["N", 0.6667, 0.6667, 0.3498], ["N", 0.8333, 1.0, 0.3498], ["N", 0.6667, 0.1667, 0.3498], ["N", 0.8333, 0.5, 0.3498], ["N", 0.0, 0.8333, 0.3498], ["N", 1.0, 0.3333, 0.3498], ["H", 0.3333, 1.0, 0.3289], ["H", 0.1667, 0.1667, 0.3289], ["H", 0.3333, 0.5, 0.3289], ["H", 0.5, 0.8333, 0.3289], ["H", 0.6667, 0.6667, 0.3289], ["H", 0.6667, 0.1667, 0.3289], ["H", 0.8333, 0.5, 0.3289], ["H", 0.0, 0.8333, 0.3289], ["H", 1.0, 0.3333, 0.3289], ["Ga", 0.9915, 0.4973, 0.9977], ["Ga", 0.1646, 0.8386, 0.0005], ["Ga", 0.9968, 0.002, 0.0035], ["Ga", 0.1718, 0.3395, 0.9984], ["Ga", 0.3309, 0.6685, 0.0003], ["Ga", 0.3373, 0.1661, 0.9983], ["Ga", 0.4997, 0.5018, 0.9996], ["Ga", 0.6649, 0.8325, 0.001], ["Ga", 0.5006, 0.002, 1.0], ["Ga", 0.6683, 0.3491, 0.0044], ["Ga", 0.8315, 0.6631, 0.9987], ["Ga", 0.8327, 0.1694, 0.9999], ["N", 0.161, 0.6674, 0.0114], ["N", 0.334, 0.0014, 0.0135], ["N", 0.1698, 0.1692, 0.0114], ["N", 0.3346, 0.5032, 0.0141], ["N", 0.4999, 0.8358, 0.013], ["N", 0.4923, 0.3335, 0.0141], ["N", 0.6676, 0.6669, 0.0127], ["N", 0.8301, 0.0018, 0.0146], ["N", 0.6678, 0.1751, 0.0125], ["N", 0.8419, 0.5088, 0.0161], ["N", 0.9955, 0.8337, 0.014], ["N", 0.0024, 0.3359, 0.0116], ["Ga", 0.1649, 0.6661, 0.0523], ["Ga", 0.3334, 0.0005, 0.0532], ["Ga", 0.1686, 0.1684, 0.0526], ["Ga", 0.3337, 0.5003, 0.0533], ["Ga", 0.4997, 0.8334, 0.0532], ["Ga", 0.4976, 0.3333, 0.0537], ["Ga", 0.6673, 0.6662, 0.0529], ["Ga", 0.8324, 0.0001, 0.054], ["Ga", 0.667, 0.1673, 0.0531], ["Ga", 0.836, 0.5025, 0.0546], ["Ga", 0.9988, 0.8321, 0.0535], ["Ga", 0.0009, 0.3345, 0.0523], ["N", 0.0, 0.5, 0.0665], ["N", 0.1667, 0.8333, 0.0665], ["N", 0.0, 0.0, 0.0665], ["N", 0.1667, 0.3333, 0.0665], ["N", 0.3333, 0.6667, 0.0665], ["N", 0.3333, 0.1667, 0.0665], ["N", 0.5, 0.5, 0.0665], ["N", 0.6667, 0.8333, 0.0665], ["N", 0.5, 0.0, 0.0665], ["N", 0.6667, 0.3333, 0.0665], ["N", 0.8333, 0.6667, 0.0665], ["N", 0.8333, 0.1667, 0.0665], ["Ga", 0.0, 0.5, 0.1067], ["Ga", 0.1667, 0.8333, 0.1067], ["Ga", 0.0, 0.0, 0.1067], ["Ga", 0.1667, 0.3333, 0.1067], ["Ga", 0.3333, 0.6667, 0.1067], ["Ga", 0.3333, 0.1667, 0.1067], ["Ga", 0.5, 0.5, 0.1067], ["Ga", 0.6667, 0.8333, 0.1067], ["Ga", 0.5, 0.0, 0.1067], ["Ga", 0.6667, 0.3333, 0.1067], ["Ga", 0.8333, 0.6667, 0.1067], ["Ga", 0.8333, 0.1667, 0.1067], ["N", 0.1667, 0.6667, 0.1199], ["N", 0.3333, 1.0, 0.1199], ["N", 0.1667, 0.1667, 0.1199], ["N", 0.3333, 0.5, 0.1199], ["N", 0.5, 0.8333, 0.1199], ["N", 0.5, 0.3333, 0.1199], ["N", 0.6667, 0.6667, 0.1199], ["N", 0.8333, 1.0, 0.1199], ["N", 0.6667, 0.1667, 0.1199], ["N", 0.8333, 0.5, 0.1199], ["N", 0.0, 0.8333, 0.1199], ["N", 1.0, 0.3333, 0.1199], ["Ga", 0.1667, 0.6667, 0.1601], ["Ga", 0.3333, 1.0, 0.1601], ["Ga", 0.1667, 0.1667, 0.1601], ["Ga", 0.3333, 0.5, 0.1601], ["Ga", 0.5, 0.8333, 0.1601], ["Ga", 0.5, 0.3333, 0.1601], ["Ga", 0.6667, 0.6667, 0.1601], ["Ga", 0.8333, 1.0, 0.1601], ["Ga", 0.6667, 0.1667, 0.1601], ["Ga", 0.8333, 0.5, 0.1601], ["Ga", 0.0, 0.8333, 0.1601], ["Ga", 1.0, 0.3333, 0.1601], ["N", 0.0, 0.5, 0.1732], ["N", 0.1667, 0.8333, 0.1732], ["N", 0.0, 0.0, 0.1732], ["N", 0.1667, 0.3333, 0.1732], ["N", 0.3333, 0.6667, 0.1732], ["N", 0.3333, 0.1667, 0.1732], ["N", 0.5, 0.5, 0.1732], ["N", 0.6667, 0.8333, 0.1732], ["N", 0.5, 0.0, 0.1732], ["N", 0.6667, 0.3333, 0.1732], ["N", 0.8333, 0.6667, 0.1732], ["N", 0.8333, 0.1667, 0.1732], ["Ga", 0.0, 0.5, 0.2134], ["Ga", 0.1667, 0.8333, 0.2134], ["Ga", 0.0, 0.0, 0.2134], ["Ga", 0.1667, 0.3333, 0.2134], ["Ga", 0.3333, 0.6667, 0.2134], ["Ga", 0.3333, 0.1667, 0.2134], ["Ga", 0.5, 0.5, 0.2134], ["Ga", 0.6667, 0.8333, 0.2134], ["Ga", 0.5, 0.0, 0.2134], ["Ga", 0.6667, 0.3333, 0.2134], ["Ga", 0.8333, 0.6667, 0.2134], ["Ga", 0.8333, 0.1667, 0.2134], ["N", 0.1667, 0.6667, 0.2266], ["N", 0.3333, 1.0, 0.2266], ["N", 0.1667, 0.1667, 0.2266], ["N", 0.3333, 0.5, 0.2266], ["N", 0.5, 0.8333, 0.2266], ["N", 0.5, 0.3333, 0.2266], ["N", 0.6667, 0.6667, 0.2266], ["N", 0.8333, 1.0, 0.2266], ["N", 0.6667, 0.1667, 0.2266], ["N", 0.8333, 0.5, 0.2266], ["N", 0.0, 0.8333, 0.2266], ["N", 1.0, 0.3333, 0.2266], ["H", 0.3333, 1.0, 0.2475], ["H", 0.1667, 0.1667, 0.2475], ["H", 0.3333, 0.5, 0.2475], ["H", 0.5, 0.8333, 0.2475], ["H", 0.6667, 0.6667, 0.2475], ["H", 0.6667, 0.1667, 0.2475], ["H", 0.8333, 0.5, 0.2475], ["H", 0.0, 0.8333, 0.2475], ["H", 1.0, 0.3333, 0.2475], ["O", 0.6907, 0.1977, 0.8048], ["O", 0.1195, 0.9533, 0.6586], ["O", 0.8463, 0.073, 0.7185], ["O", 0.6449, 0.8208, 0.7312], ["Si", 0.2723, 0.3031, 0.8741], ["O", 0.3955, 0.334, 0.7236], ["Zn", 0.7314, 0.3394, 0.684], ["O", 0.9164, 0.4605, 0.9622], ["O", 0.7576, 0.5155, 0.9245], ["O", 0.828, 0.6383, 0.6133], ["O", 0.2139, 0.3686, 0.9614], ["O", 0.993, 0.8828, 0.7525], ["Si", 0.4861, 0.8466, 0.8571], ["Si", 0.716, 0.8234, 0.8276], ["O", 0.8091, 0.4449, 0.826], ["Zn", 0.9392, 0.5725, 0.6406], ["O", 0.6506, 0.7858, 0.6131], ["Si", 0.7757, 0.3668, 0.7966], ["O", 0.9721, 0.9939, 0.9636], ["O", 0.3394, 0.7361, 0.6124], ["O", 0.7941, 0.845, 0.8575], ["O", 0.3857, 0.1752, 0.9602], ["O", 0.495, 0.0062, 0.9627], ["Zn", 0.1325, 0.9422, 0.7226], ["Si", 0.7673, 0.4296, 0.9499], ["O", 0.3975, 0.7341, 0.7539], ["O", 0.4398, 0.1001, 0.9149], ["Si", 0.3372, 0.521, 0.9511], ["O", 0.527, 0.5787, 0.7571], ["O", 0.5368, 0.2094, 0.6967], ["Si", 0.2261, 0.2627, 0.7245], ["Zn", 0.7543, 0.963, 0.8829], ["O", 0.7062, 0.0372, 0.7654], ["O", 0.1777, 0.3666, 0.7108], ["Zn", 0.1535, 0.1345, 0.6681], ["Si", 0.8205, 0.9895, 0.9521], ["O", 0.2044, 0.3407, 0.6134], ["O", 0.6184, 0.6434, 0.9043], ["O", 0.5907, 0.8607, 0.8313], ["O", 0.8333, 0.9846, 0.9193], ["O", 0.323, 0.1814, 0.6121], ["O", 0.1219, 0.5615, 0.8219], ["O", 0.9299, 0.3975, 0.7846], ["O", 0.479, 0.1501, 0.7496], ["O", 0.4253, 0.4467, 0.8767], ["Si", 0.4359, 0.8699, 0.6312], ["Zn", 0.1119, 0.4183, 0.6383], ["O", 0.3177, 0.9533, 0.7154], ["O", 0.5441, 0.0025, 0.6118], ["Zn", 0.8612, 0.1458, 0.6847], ["O", 0.1579, 0.1172, 0.7072], ["O", 0.1236, 0.8232, 0.6155], ["O", 0.9274, 0.3817, 0.8688], ["O", 0.8751, 0.6978, 0.6641], ["Si", 0.2228, 0.2747, 0.7869], ["Zn", 0.8599, 0.7325, 0.7333], ["Si", 0.5001, 0.1345, 0.9466], ["O", 0.479, 0.4608, 0.6139], ["O", 0.0047, 0.4786, 0.6167], ["O", 0.1741, 0.3899, 0.7922], ["O", 0.6633, 0.3265, 0.8729], ["Zn", 0.585, 0.1107, 0.7731], ["Zn", 0.6876, 0.1792, 0.6299], ["O", 0.3535, 0.9345, 0.6477], ["O", 0.7973, 0.9523, 0.6524], ["Zn", 0.021, 0.0926, 0.905], ["Si", 0.7242, 0.6215, 0.6787], ["Si", 0.8164, 0.4305, 0.859], ["Si", 0.015, 0.8752, 0.9502], ["Si", 0.4946, 0.6807, 0.7392], ["O", 0.9286, 0.1379, 0.8737], ["O", 0.2902, 0.2007, 0.8537], ["O", 0.6923, 0.8423, 0.9629], ["Si", 0.6988, 0.9872, 0.7336], ["O", 0.0359, 0.7358, 0.7145], ["O", 0.5245, 0.8411, 0.6539], ["O", 0.3202, 0.6465, 0.9635], ["O", 0.8503, 0.5833, 0.87], ["O", 0.9686, 0.2743, 0.8256], ["Si", 0.0558, 0.6379, 0.6929], ["O", 0.2163, 0.2232, 0.9038], ["O", 0.0782, 0.8469, 0.8339], ["O", 0.6677, 0.6683, 0.8178], ["O", 0.1647, 0.3585, 0.8644], ["O", 0.8306, 0.1289, 0.9634], ["O", 0.3553, 0.857, 0.8473], ["Si", 0.4783, 0.0853, 0.7192], ["Si", 0.4607, 0.5909, 0.8936], ["Si", 0.3351, 0.321, 0.6251], ["O", 0.6673, 0.3224, 0.6127], ["O", 0.8737, 0.7313, 0.9595], ["O", 0.1251, 0.7161, 0.6631], ["Si", 0.6468, 0.8094, 0.6455], ["O", 0.1725, 0.2215, 0.7555], ["O", 0.489, 0.537, 0.9618], ["Zn", 0.6773, 0.6401, 0.943], ["O", 0.7196, 0.6106, 0.7112], ["O", 0.5781, 0.0154, 0.7194], ["O", 0.6436, 0.4557, 0.6677], ["O", 0.686, 0.4656, 0.9741], ["Zn", 0.1747, 0.0412, 0.8352], ["O", 0.178, 0.6117, 0.7077], ["O", 0.3307, 0.3024, 0.658], ["O", 0.5902, 0.9813, 0.8769], ["O", 0.9744, 0.9985, 0.6134], ["O", 0.0666, 0.9411, 0.9195], ["O", 0.9254, 0.4925, 0.6822], ["O", 0.6339, 0.6855, 0.6646], ["Zn", 0.6667, 0.5012, 0.8909], ["Zn", 0.175, 0.7403, 0.8337], ["Zn", 0.9072, 0.7563, 0.8534], ["O", 0.8291, 0.9462, 0.8068], ["Zn", 0.5116, 0.3538, 0.7567], ["O", 0.0156, 0.1887, 0.6545], ["Si", 0.1874, 0.8664, 0.6468], ["O", 0.15, 0.8876, 0.9649], ["O", 0.6616, 0.2609, 0.9449], ["O", 0.3907, 0.3458, 0.79], ["Si", 0.9975, 0.2886, 0.8593], ["Zn", 0.5309, 0.5426, 0.795], ["O", 0.8434, 0.1468, 0.6124], ["O", 0.763, 0.2102, 0.6647], ["Zn", 0.3081, 0.7875, 0.7293], ["O", 0.1333, 0.1257, 0.8031], ["Si", 0.0566, 0.4196, 0.8055], ["Si", 0.9098, 0.0769, 0.632], ["Zn", 0.2651, 0.0978, 0.9238], ["Zn", 0.6538, 0.4765, 0.6273], ["Zn", 0.7978, 0.1011, 0.803], ["Si", 0.2578, 0.5228, 0.697], ["O", 0.4532, 0.7045, 0.8737], ["O", 0.6882, 0.4046, 0.7757], ["O", 0.3476, 0.5411, 0.9179], ["O", 0.4142, 0.6088, 0.7096], ["Zn", 0.982, 0.9712, 0.7833], ["Zn", 0.9372, 0.8256, 0.6333], ["Zn", 0.5669, 0.139, 0.885], ["Zn", 0.4629, 0.3335, 0.6873], ["O", 0.2455, 0.5151, 0.6647]]}, "definitions": "The barrier for holes is the channel's valence edge less the insulator's, and that for electrons is the insulator's conduction edge less the channel's. By our own rule, the glass's valence edge passes over one filled level for every 20 anions, which in oxides usually puts it 0.2 to 0.7 eV under the highest, and with nitrogen can put it further. Its conduction edge passes over up to as many empty levels that are spread over fewer than ten atoms.", "run_times": ["r²SCAN and HSE06 on the channel's crystal (4 atoms): 11 s on 16 vCPUs (Intel Xeon).", "melt, quench and vibrations of the glass with PET-MAD, 6 runs (125 atoms): 3,108 to 3,259 s each on 4 vCPUs (AMD EPYC).", "r²SCAN relaxation of the glass in the DFT code, 6 runs (125 atoms): 172 to 608 s each on 16 vCPUs (AMD EPYC, Intel Xeon).", "levels of the glass in the DFT code, once with HSE06 and twice with dielectric-dependent PBE0, 6 runs (125 atoms): 510 to 662 s each on 16 vCPUs (AMD EPYC, Intel Xeon).", "melt and quench of the insulator on the channel with PET-MAD, 10 runs (307 atoms): 1,429 to 1,799 s each on 16 vCPUs (AMD EPYC).", "r²SCAN relaxation of the stack in the DFT code, 10 runs (397 atoms): 340 to 1,220 s each on 16 vCPUs (Intel Xeon)."]}